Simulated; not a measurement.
{"formula": "CaAl3(BO3)4", "space_group": "R32", "property": "electric field gradients and quadrupole couplings", "method": {"name": "r²SCAN", "program": "dft", "known_error": "In our tests on 74 crystals, none a known magnet or with a U, 83 quadrupole couplings lay typically 10% from the measured ones, but small ones can be far off, and in four salts with nearly degenerate d orbitals Fe's Mössbauer splittings were mostly 1.6 to 3 times too large."}, "notes": ["The gradients are for atoms at rest. Vzz is the tensor's principal value of largest size. A coupling is the size of eQVzz/h, for the isotope's tabulated quadrupole moment Q (Stone, IAEA, INDC(NDS)-0833, 2021). A site's number counts its element's sites in the structure's order.", "The gradients are those of the magnetic state, whose order, uneven filling of the orbitals or slight distortion can give a site a gradient or an asymmetry that the structure's symmetry forbids. Where it makes a site's atoms differ, the largest is given. An NQR line leaves out the hyperfine field of that order, which would split it.", "The remaining notes are on the crystal's structure and ground state.", "By the formula's charges, its anions' p bands have holes, which r²SCAN tends to spread too far. A real crystal would probably trap those, on single anions or between two, and so have a wider gap.", "r²SCAN can choose the wrong magnetic order, or give one to a crystal that really has none."], "caution": "Some of these results are doubtful; see the notes after them.", "values": {"sites": {"Ca": {"Vzz_1e21_V_per_m2": -1.29, "asymmetry": 0.0, "isotope": "43Ca", "quadrupole_coupling_size_MHz": 1.27, "highest_NQR_line_MHz": 0.272}, "Al": {"Vzz_1e21_V_per_m2": 1.13, "asymmetry": 0.18, "Vzz_axis": "at 80° to its shortest bond (to O)", "isotope": "27Al", "quadrupole_coupling_size_MHz": 4.01, "highest_NQR_line_MHz": 1.19}, "B1": {"Vzz_1e21_V_per_m2": 3.01, "asymmetry": 0.0, "isotope": "11B", "quadrupole_coupling_size_MHz": 2.96, "highest_NQR_line_MHz": 1.48}, "B2": {"Vzz_1e21_V_per_m2": 2.79, "asymmetry": 0.11, "isotope": "11B", "quadrupole_coupling_size_MHz": 2.74, "highest_NQR_line_MHz": 1.37}, "O1": {"Vzz_1e21_V_per_m2": -6.03, "asymmetry": 0.89, "isotope": "17O", "quadrupole_coupling_size_MHz": 3.73, "highest_NQR_line_MHz": 1.0}, "O2": {"Vzz_1e21_V_per_m2": 5.27, "asymmetry": 0.95, "isotope": "17O", "quadrupole_coupling_size_MHz": 3.26, "highest_NQR_line_MHz": 0.869}, "O3": {"Vzz_1e21_V_per_m2": 5.43, "asymmetry": 0.38, "isotope": "17O", "quadrupole_coupling_size_MHz": 3.36, "highest_NQR_line_MHz": 0.983}}}, "structure": {"cell": {"a": 9.276, "c": 7.329}, "sites": [["Ca", "3a", 0, 0, 0], ["Al", "9d", 0.5577, 0, 0], ["B", "3b", 0, 0, 0.5], ["B", "9e", 0.4409, 0, 0.5], ["O", "9e", 0.5902, 0, 0.5], ["O", "9e", 0.8518, 0, 0.5], ["O", "18f", 0.0355, 0.2218, 0.1925]], "relaxed_in": "r²SCAN", "starting_structure": "a calculated one from the Alexandria database"}, "ground_state": {"method": "r²SCAN", "program": "dft", "energy_above_hull_meV_per_atom": 44, "magnetic_order": "ferromagnetic", "kind_of_order_is_decided_in_this_method": false}, "notes_on_the_results": {"notes": ["By Löwdin's projections, Al's p orbital along the axis of Vzz holds 0.39 electrons, and the two across it 0.41 each on average. These counts move charge from anions to cations, so they compare only between sites with like neighbours, and to about 0.03 electron. In our tests an imbalance of under 0.2 electron followed the gradient poorly.", "Where the asymmetry is near 1, Vzz's sign and axis say little.", "The remaining notes are on the crystal's structure and ground state.", "The magnetic order is undecided, since a rougher run with opposed spins, which are slight within the atomic spheres, ended near or below parallel spins and wasn't followed up."]}, "run_times": {"this_property": ["r²SCAN single point with electric field gradients, 2 runs (20 atoms, spin-polarised): 33 s (540 k-points) and 71 s (11×11×11 k-mesh) on 16 vCPUs (AMD EPYC).", "r²SCAN single point (20 atoms, 540 k-points, spin-polarised): 36 s on 16 vCPUs (AMD EPYC).", "Together these used 37 vCPU-minutes."]}}